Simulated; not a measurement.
{"molecule": "V(OMe)", "what": "The cross section and rate for the ionisation of methoxovanadium by electrons, with its polarisability, in the gas", "formula": "CH3OV", "ligands": {"OMe": "methoxo"}, "about": "Each species is calculated as one molecule in vacuum, in its lowest form found. Molecules are chosen to fill series, and some have never been made.", "series": ["The ions of M(OMe), in the gas", "The ions of VX, in the gas", "The ions of V(OMe)ₙ, in the gas"], "method": {"structure": "The lowest form found of the neutral, a quintet, from starts that the learned potential OrbMol-v2 proposed. It was relaxed in ωB97X-D3(BJ), in PySCF.", "cross_section": "The binary-encounter-Bethe (BEB) model of Kim and Rudd (Phys. Rev. A 50, 3954), a formula with no fitted constant, on the binding and kinetic energies of Hartree–Fock orbitals from PySCF 2.15.1. Those are in def2-TZVP. The level with the largest share (84%) of the orbital that ωB97X-D3(BJ)'s ion lacks is moved to ωB97M-V's vertical ionisation energy, as is any that lies above that, and the others keep Hartree–Fock's energies, which are often too deep. The rates depend strongly on those levels, so they're rougher than the peak. It's the total over all the ions that a collision gives, but leaves out excitation followed by autoionisation. Orbitals of like energies are listed together. Atoms beyond Ne have that basis uncontracted, and SBKJC core potentials, after Huo and Kim (Chem. Phys. Lett. 319, 576). Ionisation from those cores is left out.", "on_G₀W₀'s_levels": "The same sum, on ωB97X-D3(BJ)'s orbitals in that basis, with their binding energies from PySCF's G₀W₀ (density-fitted, by analytic continuation), and with no level moved. Each estimates a band of the photoelectron spectrum, without spin–orbit coupling, though beyond about 20 eV a real band often breaks up into satellites. Levels that DFT puts deeper than 40 eV only keep DFT's energies, and are marked so. A level's make-up is Löwdin's, in the free atoms' orbitals. Each spin has levels of its own, which only roughly stand for the ion's multiplets.", "dipole_and_polarisability": "ωB97M-V without its VV10 term, in PySCF, with all electrons in x2c-TZVPPall and diffuse functions. The polarisability is the electronic part alone, from the dipole in small static fields."}, "checks_against_measurements": ["On 1 measured peak cross section of a transition metal's compound, BEB on Hartree–Fock's levels is off by 0.30 Å² (2.0%), but that is too few to judge. BEB on G₀W₀'s levels is off by 9.7%.", "The rates, and the cross sections away from the peak, aren't checked.", "On 23 measured first photoelectron bands of transition metals' compounds (mostly closed shells), G₀W₀ is off by a mean of 0.25 eV (2.6%) and at most 0.7 eV, which passes the limit of 5% that was set beforehand. Their deeper levels aren't checked.", "On 16 measured polarisabilities (of hydrides, halides, three metallocenes and OsO4), ωB97M-V is off by a mean of 0.31 Å³ (3.6%), which passes the limit of 6% that was set beforehand, as do its trends. It had no case like this one, so this counts as unchecked."], "vertical_ionisation_energy_eV": {"ωB97M-V": 6.62, "PBE0-D3(BJ)": 6.75, "r²SCAN-D4": 6.78, "B2GP-PLYP-D3(BJ)": 6.61, "CCSD(T)": 6.69}, "Hartree–Fock_orbitals_[binding_eV,kinetic_eV,electrons]": [[6.7, 12.1, 1, "moved to the ionisation energy"], [10.8, 78.7, 1], [11.2, 51.5, 2], [11.5, 53.5, 1], [11.9, 118.0, 2], [12.9, 95.5, 1], [15.5, 49.4, 1], [16.1, 32.7, 2], [16.1, 53.8, 1], [16.4, 38.5, 1], [16.6, 44.3, 1], [24.1, 43.3, 2], [34.7, 71.1, 2], [49.8, 73.6, 2], [51.6, 72.7, 1], [57.6, 74.0, 2], [58.3, 74.2, 1], [83.5, 40.5, 1], [89.7, 40.7, 1], [306.2, 436.0, 2], [557.7, 794.4, 2]], "BEB_cross_section_Å²": {"8 eV": 0.427, "10 eV": 0.988, "12 eV": 1.53, "15 eV": 2.53, "20 eV": 4.19, "30 eV": 6.42, "50 eV": 8.11, "70 eV": 8.49, "100 eV": 8.31, "200 eV": 6.79, "500 eV": 4.14, "1000 eV": 2.56}, "its_peak": {"eV": 74, "Å²": 8.5}, "BEB_rate_coefficient_for_Maxwellian_electrons_m³_per_s": {"kT = 2 eV": {"value": 1.1e-15, "with_the_methods'_highest_and_lowest_ionisation_energies": [9.8e-16, 1.1e-15]}, "kT = 3 eV": {"value": 4.8e-15, "with_the_methods'_highest_and_lowest_ionisation_energies": [4.5e-15, 4.8e-15]}, "kT = 5 eV": {"value": 1.9e-14, "with_the_methods'_highest_and_lowest_ionisation_energies": [1.9e-14, 2e-14]}, "kT = 10 eV": {"value": 7.3e-14, "with_the_methods'_highest_and_lowest_ionisation_energies": [7.1e-14, 7.3e-14]}}, "on_G₀W₀'s_levels": {"G₀W₀_levels_[binding_eV,kinetic_eV,electrons,make-up]": [[6.8, 26.6, 1, "76% V 4s"], [7.8, 115.9, 2, "92% V 3d"], [8.0, 114.9, 1, "90% V 3d"], [10.2, 56.2, 3, "68% O 2p"], [10.6, 63.9, 1, "55% O 2p, 20% V 3d"], [14.5, 49.9, 2, "48% O 2p, 29% C 2p"], [15.0, 32.1, 2, "50% C 2p, 25% H 1s"], [15.2, 40.1, 2, "41% C 2p, 31% O 2p"], [21.5, 45.5, 2, "36% C 2s, 32% H 1s"], [29.6, 71.3, 2, "64% O 2s"], [44.4, 73.2, 2, "100% V 3p", "DFT's"], [45.9, 72.3, 1, "98% V 3p", "DFT's"], [48.4, 73.6, 3, "99% V 3p", "DFT's"], [72.5, 40.2, 1, "99% V 3s", "DFT's"], [75.8, 40.5, 1, "99% V 3s", "DFT's"], [280.2, 435.6, 2, "99% C 1s", "DFT's"], [521.8, 793.8, 2, "100% O 1s", "DFT's"]], "BEB_cross_section_Å²": {"8 eV": 0.25, "10 eV": 0.883, "12 eV": 1.73, "15 eV": 2.9, "20 eV": 4.95, "30 eV": 7.56, "50 eV": 9.62, "70 eV": 10.1, "100 eV": 9.94, "200 eV": 8.15, "500 eV": 4.96, "1000 eV": 3.06}, "its_peak": {"eV": 76, "Å²": 10.1}, "BEB_rate_coefficient_for_Maxwellian_electrons_m³_per_s": {"kT = 2 eV": 1e-15, "kT = 3 eV": 5e-15, "kT = 5 eV": 2.2e-14, "kT = 10 eV": 8.5e-14}, "agreement": "Its first level, at 6.77 eV, is 2% above ωB97M-V's vertical ionisation energy. Its peak is 19% above that on Hartree–Fock's levels, and its rate at kT = 3 eV is 4% above theirs."}, "in_ωB97M-V": {"dipole_moment_D": 1.44, "mean_polarisability_Å³": 14.5}, "atoms_in_ωB97X-D3(BJ)_Å": "V 0.000 0.000 0.000; C 1.599 -1.610 1.920; O 0.502 -1.352 1.084; H 1.262 -1.742 2.955; H 2.104 -2.532 1.606; H 2.340 -0.798 1.907", "run_times": ["ωB97X-D3(BJ) relaxations of a neutral species, with its vibrations, and its single points in four functionals and with spin–orbit coupling, and its ions at that structure, its Hartree–Fock orbitals and its dipole in small fields, in PySCF (6 atoms): 808 s on 4 vCPUs (AMD EPYC).", "ωB97X-D3(BJ) single points of a neutral and its cation, with the neutral's Hartree–Fock orbitals and G0W0 levels, in PySCF (6 atoms): 41 s on 4 vCPUs (AMD EPYC)."]}